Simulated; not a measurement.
{"property": "hyperfine couplings of a paramagnetic defect, as ESR and ENDOR would see them", "host": "wurtzite AlN", "formula": "AlN", "defect": "N on a site of Al", "symbol": "N_Al", "charge": 1, "spin_S": "1/2", "method": "Every coupling is calculated by DFT, and not measured, in the plane-wave PAW program VASP 6.6.1 (a patched build), with the tensors as in Szász, Hornos, Marsman and Gali (Phys. Rev. B 88, 075202). Each is under its method's name: the screened hybrid HSE06; DD-PBE0, an unscreened hybrid with a share of 1/ε∞ = 0.236 of exact exchange (with ε∞ from r²SCAN in our DFT code); the meta-GGA r²SCAN; or the GGA PBEsol. With less exact exchange a trapped carrier tends to spread further. The cell has 160 sites, on r²SCAN's lattice from our DFT code, with the Γ point alone, a cutoff of 400 eV and the PAW files Al_GW and N. The starting structure and the spin came from an earlier search over sites, shapes and spins, in r²SCAN and HSE06 in our DFT code. HSE06 relaxed it at that spin, aiming at forces under 0.05 eV/Å. Each method was then made self-consistent at that one structure and spin, from HSE06's orbitals. To show the one k-point's error, which is probably smaller in the hybrids, PBEsol was also run on a 2×2×2 Monkhorst–Pack mesh. The contact term includes VASP's perturbative term for the core's polarisation at N, which VASP finds with a GGA's potential in every method. It leaves out the frozen core's polarisation at Al. The calculation is scalar-relativistic, with no spin–orbit coupling, and so has no g shift and no orbital term. It has no vibrations either. Nuclear spins, moments and abundances are from EasySpin's table, after Stone (IAEA INDC(NDS)-0658 and 0650).", "lab_check": "For nuclei other than transition-metal guests' own, the method passed its check against 73 measured couplings of 45 centres: HSE06's median error in a coupling's size was 7%, with 65 within 30%. DD-PBE0's was 7%, r²SCAN's 10% and PBEsol's 19%. HSE06's median error in 16 measured quadrupole couplings' sizes was 8%, and 58 of 71 centres had the point group of their source's model. Signs weren't checked, and many of the measured values were read from abstracts or from others' tables. Another 8 measured centres have no finished calculation.", "known_error": "In tests in HSE06 on a few centres, the largest coupling of the atom with the most spin changed by up to 7% in a cell twice as large (5 centres, in SiC, AlN, Si₃N₄ and HfO₂), by up to 3% with a higher cutoff and finer grids (9 centres), and by under 1% when relaxed further (10). In the first two of those tests, weaker couplings changed by up to 11% and 6%. All of those were at the Γ point. For five more centres in smaller cells of InGaZnO₄, In₂O₃ and ZnO, three of them at a mean-value point, the higher cutoff and finer grids changed none by over 4%. In narrower gaps the spin reaches further, and the errors are larger: for Se⁺ in Si, in PBEsol, 512 sites on a mesh changed the nearest Si's coupling by about 20%, and a weaker one by over a factor of two. Each PAW file was tested on a few small radicals or free ions, against all-electron X2C in PySCF in the same functional, with the coupling's operator by our own code. Each isotope below has VASP's error in a for the worst test with s-like spin, and for the worst with pure p or d spin, whose a comes from polarisation alone, where there was such a test. Those errors are percentages of the all-electron HSE06 value, and a positive one lies on the side away from zero. With p or d spin, much of r²SCAN's and PBEsol's difference from HSE06 in a is this error in the core's treatment, so b and the atoms' spins compare the functionals more fairly. The field gradients weren't tested in that way. Quadrupole couplings of B, Zn, Ga, Ge and In may be somewhat off. Searching 47 defects again, with three times the random moves, found a state that was over 0.1 eV lower at 5 of their 154 stable charges (3%), all in oxides.", "definitions": "Couplings are for H = S·A·I, with the state's whole spin S, and include the sign of the isotope's magnetic moment. The isotropic part a is the contact term. The axial part b is half of the dipolar principal value of largest size, so an axial tensor has a + 2b along its axis and a − b across it. At g = 2, 28.0 MHz splits a line by 1 mT. Vzz is the electric field gradient's principal value of largest size, and η is |Vxx − Vyy|/|Vzz|. In the methods other than HSE06, b and Vzz are from the principal values whose axes lie nearest to HSE06's. An atom's spin is the net spin, in electrons, of all the space that is nearer to it than to any other atom, so a vacancy's is shared among its neighbours. The parts by angular momentum are those within its PAW sphere, which misses much of a diffuse orbital and can take in some of a neighbour's. Places are in Å from the defect's middle. They and the axes are in the Cartesian frame of the primitive cell below. A small v is a vacancy.", "notes": ["The quadrupole coupling of Al may be somewhat too small, through its PAW file."], "structure_in_HSE06": {"in_words": "One N lies 0.46 Å from a 4-fold site of Al, with 3 N at 1.44 to 1.45 Å.", "atoms_as_element_x_y_z_spin": ["N 0.00 0.00 0.00 0.54", "N -0.22 -0.13 1.42 0.06", "N 1.01 -0.85 -0.59 0.07", "N -0.23 1.30 -0.59 0.07", "N -2.09 -1.21 -0.78 0.10"]}, "spin_on_all_atoms_by_element": {"HSE06": {"Al": 0.1, "N": 0.9}, "DD-PBE0": {"Al": 0.1, "N": 0.9}, "r²SCAN": {"Al": 0.1, "N": 0.9}, "PBEsol": {"Al": 0.12, "N": 0.88}, "PBEsol on the mesh": {"Al": 0.12, "N": 0.88}}, "isotopes": {"¹⁴N": {"I": "1", "γ/2π_MHz/T": 3.078, "Q_barn": 0.02044, "natural_abundance_percent": 99.632, "tests_on_radicals": {"with s-like spin": {"all_electron_a_in_HSE06_MHz": 127, "VASP's_error_percent": {"HSE06": 2, "r²SCAN": 13, "PBEsol": 5}}, "with pure p spin": {"all_electron_a_in_HSE06_MHz": 26.2, "VASP's_error_percent": {"HSE06": 6, "r²SCAN": 67, "PBEsol": 22}}, "VASP's_error_in_b_in_HSE06_percent": 3}}, "²⁷Al": {"I": "5/2", "γ/2π_MHz/T": 11.103, "Q_barn": 0.1466, "natural_abundance_percent": 100.0, "tests_on_radicals": {"with s-like spin": {"all_electron_a_in_HSE06_MHz": 640, "VASP's_error_percent": {"HSE06": -1, "r²SCAN": -5, "PBEsol": 0}}, "with pure p spin": {"all_electron_a_in_HSE06_MHz": -118, "VASP's_error_percent": {"HSE06": 4, "r²SCAN": 11, "PBEsol": -4}}, "VASP's_error_in_b_in_HSE06_percent": 0}}}, "about_the_shells": "No symmetry was imposed on the runs. The approximate point group has those of the crystal's operations that keep the nearby atoms within 0.07 Å (0.2 Å in a flexible network, if its bonds match), and the main spins and their couplings within 15%, in HSE06 or on a mesh if one was run. Spins and tensors are averaged over it, since the supercell and its k-point often have less symmetry than the defect. Where they split like nuclei by more than that, the group found is too low. A shell is the nuclei of one element that lie about as far from the defect's middle and whose principal values match within about 5% of the largest, by symmetry or by chance. Its values are their mean, and its place, neighbours and axis are those of one of them. Only the defect's own atoms, those with the most spin and the most strongly coupled are given, and none that lies nearly as close to the defect's image in the next cell. The values are for one frozen structure, whose spin can be gathered on fewer atoms than ESR finds. A real centre that hops or tunnels between like distortions shows their average, and one on another of the host's sites may differ.", "approximate_point_group": "Cs", "shells": [{"nucleus": "¹⁴N", "count": 1, "role": "the defect's own and the one with the most spin in HSE06", "place_Å": "0.00 0.00 0.00", "neighbours": "3 N at 1.44 to 1.45 Å", "spin_on_each_atom": {"HSE06": 0.544, "DD-PBE0": 0.541, "r²SCAN": 0.515, "PBEsol": 0.45, "PBEsol on the mesh": 0.449}, "spin_in_its_sphere_in_HSE06": {"s": 0.039, "p": 0.421}, "isotropic_a_MHz": {"HSE06": 98.7, "DD-PBE0": 97.2, "r²SCAN": 107, "PBEsol": 78.0, "PBEsol on the mesh": 76.1}, "core's_part_of_a_in_HSE06_MHz": -34.7, "axial_b_MHz": {"HSE06": 34.5, "DD-PBE0": 34.4, "r²SCAN": 33.3, "PBEsol": 28.2, "PBEsol on the mesh": 28.3}, "principal_values_in_HSE06_MHz": [168, 64.2, 64.1], "axis_of_b_in_HSE06": "0.82 0.47 0.33", "quadrupole_coupling_eQVzz/h_MHz": {"HSE06": -4.6, "DD-PBE0": -4.63, "r²SCAN": -5.05, "PBEsol": -5.16, "PBEsol on the mesh": -5.19}, "η_in_HSE06": 0.02}, {"nucleus": "²⁷Al", "count": 2, "place_Å": "1.28 2.49 -0.12", "from_the_nearest_atom_with_the_most_spin_Å": 2.8, "neighbours": "4 N at 1.85 to 1.98 Å", "spin_on_each_atom": {"HSE06": 0.017, "DD-PBE0": 0.017, "r²SCAN": 0.018, "PBEsol": 0.019, "PBEsol on the mesh": 0.018}, "spin_in_its_sphere_in_HSE06": {"s": 0.004, "p": 0.007, "d": 0.003}, "isotropic_a_MHz": {"HSE06": 33.1, "DD-PBE0": 33.5, "r²SCAN": 35.8, "PBEsol": 36.6, "PBEsol on the mesh": 33.4}, "axial_b_MHz": {"HSE06": 3.36, "DD-PBE0": 3.37, "r²SCAN": 3.3, "PBEsol": 3.26, "PBEsol on the mesh": 3.18}, "principal_values_in_HSE06_MHz": [39.8, 29.9, 29.5], "axis_of_b_in_HSE06": "0.83 0.46 0.31", "quadrupole_coupling_eQVzz/h_MHz": {"HSE06": 8.61, "DD-PBE0": 8.62, "r²SCAN": 8.18, "PBEsol": 8.13, "PBEsol on the mesh": 8.06}, "η_in_HSE06": 0.29}, {"nucleus": "²⁷Al", "count": 1, "place_Å": "-1.93 -1.12 2.18", "from_the_nearest_atom_with_the_most_spin_Å": 3.12, "neighbours": "4 N at 1.86 to 2.11 Å", "spin_on_each_atom": {"HSE06": 0.016, "DD-PBE0": 0.017, "r²SCAN": 0.017, "PBEsol": 0.018, "PBEsol on the mesh": 0.019}, "spin_in_its_sphere_in_HSE06": {"s": 0.003, "p": 0.006, "d": 0.002}, "isotropic_a_MHz": {"HSE06": 23.9, "DD-PBE0": 24.2, "r²SCAN": 27.4, "PBEsol": 29.1, "PBEsol on the mesh": 31.1}, "axial_b_MHz": {"HSE06": 3.18, "DD-PBE0": 3.2, "r²SCAN": 3.16, "PBEsol": 3.3, "PBEsol on the mesh": 3.28}, "principal_values_in_HSE06_MHz": [30.2, 20.9, 20.5], "axis_of_b_in_HSE06": "0.74 0.42 -0.53", "quadrupole_coupling_eQVzz/h_MHz": {"HSE06": 10.9, "DD-PBE0": 10.9, "r²SCAN": 10.4, "PBEsol": 10.3, "PBEsol on the mesh": 10.2}, "η_in_HSE06": 0.97}, {"nucleus": "¹⁴N", "count": 1, "place_Å": "-2.09 -1.21 -0.78", "from_the_nearest_atom_with_the_most_spin_Å": 2.53, "neighbours": "3 Al at 1.81 to 1.82 Å", "spin_on_each_atom": {"HSE06": 0.096, "DD-PBE0": 0.096, "r²SCAN": 0.112, "PBEsol": 0.123, "PBEsol on the mesh": 0.129}, "spin_in_its_sphere_in_HSE06": {"s": 0.006, "p": 0.063}, "isotropic_a_MHz": {"HSE06": 13.4, "DD-PBE0": 13.2, "r²SCAN": 16.0, "PBEsol": 12.3, "PBEsol on the mesh": 11.7}, "core's_part_of_a_in_HSE06_MHz": -4.44, "axial_b_MHz": {"HSE06": 4.83, "DD-PBE0": 4.83, "r²SCAN": 5.57, "PBEsol": 5.67, "PBEsol on the mesh": 6.0}, "principal_values_in_HSE06_MHz": [23.0, 8.53, 8.51], "axis_of_b_in_HSE06": "0.82 0.47 0.32", "quadrupole_coupling_eQVzz/h_MHz": {"HSE06": -0.23, "DD-PBE0": -0.23, "r²SCAN": -0.3, "PBEsol": -0.37, "PBEsol on the mesh": -0.39}, "η_in_HSE06": 0.55}, {"nucleus": "¹⁴N", "count": 2, "place_Å": "1.01 -0.85 -0.59", "from_the_nearest_atom_with_the_most_spin_Å": 1.45, "neighbours": "1 N at 1.45 Å and 3 Al at 1.98 to 2.09 Å", "spin_on_each_atom": {"HSE06": 0.07, "DD-PBE0": 0.071, "r²SCAN": 0.07, "PBEsol": 0.075, "PBEsol on the mesh": 0.073}, "spin_in_its_sphere_in_HSE06": {"s": 0.001, "p": 0.037}, "isotropic_a_MHz": {"HSE06": 1.83, "DD-PBE0": 1.7, "r²SCAN": 4.14, "PBEsol": 0.98, "PBEsol on the mesh": 0.69}, "core's_part_of_a_in_HSE06_MHz": -3.24, "axial_b_MHz": {"HSE06": 4.64, "DD-PBE0": 4.62, "r²SCAN": 4.56, "PBEsol": 4.15, "PBEsol on the mesh": 4.07}, "principal_values_in_HSE06_MHz": [11.1, -3.19, -2.42], "axis_of_b_in_HSE06": "0.89 0.37 0.28", "quadrupole_coupling_eQVzz/h_MHz": {"HSE06": 5.95, "DD-PBE0": 5.95, "r²SCAN": 5.97, "PBEsol": 5.52, "PBEsol on the mesh": 5.52}, "η_in_HSE06": 0.17}, {"nucleus": "²⁷Al", "count": 2, "place_Å": "1.26 -1.11 2.30", "from_the_nearest_atom_with_the_most_spin_Å": 2.85, "neighbours": "4 N at 1.86 to 1.98 Å", "spin_on_each_atom": {"HSE06": 0.007, "DD-PBE0": 0.007, "r²SCAN": 0.007, "PBEsol": 0.008, "PBEsol on the mesh": 0.008}, "spin_in_its_sphere_in_HSE06": {"s": 0.001, "p": 0.002, "d": 0.001}, "isotropic_a_MHz": {"HSE06": 5.94, "DD-PBE0": 6.05, "r²SCAN": 6.49, "PBEsol": 6.64, "PBEsol on the mesh": 6.95}, "axial_b_MHz": {"HSE06": 1.51, "DD-PBE0": 1.52, "r²SCAN": 1.47, "PBEsol": 1.44, "PBEsol on the mesh": 1.45}, "principal_values_in_HSE06_MHz": [8.96, 4.74, 4.12], "axis_of_b_in_HSE06": "0.66 -0.63 0.41", "quadrupole_coupling_eQVzz/h_MHz": {"HSE06": 7.96, "DD-PBE0": 7.96, "r²SCAN": 7.57, "PBEsol": 7.54, "PBEsol on the mesh": 7.5}, "η_in_HSE06": 0.55}, {"nucleus": "¹⁴N", "count": 1, "place_Å": "-0.22 -0.13 1.42", "from_the_nearest_atom_with_the_most_spin_Å": 1.44, "neighbours": "1 N at 1.44 Å and 3 Al at 1.98 to 2.11 Å", "spin_on_each_atom": {"HSE06": 0.062, "DD-PBE0": 0.062, "r²SCAN": 0.06, "PBEsol": 0.066, "PBEsol on the mesh": 0.063}, "spin_in_its_sphere_in_HSE06": {"s": 0.001, "p": 0.031}, "isotropic_a_MHz": {"HSE06": 0.64, "DD-PBE0": 0.52, "r²SCAN": 2.69, "PBEsol": 0.01, "PBEsol on the mesh": -0.08}, "core's_part_of_a_in_HSE06_MHz": -2.7, "axial_b_MHz": {"HSE06": 4.13, "DD-PBE0": 4.12, "r²SCAN": 4.03, "PBEsol": 3.64, "PBEsol on the mesh": 3.48}, "principal_values_in_HSE06_MHz": [8.91, -3.9, -3.09], "axis_of_b_in_HSE06": "0.76 0.44 0.48", "quadrupole_coupling_eQVzz/h_MHz": {"HSE06": 5.97, "DD-PBE0": 5.97, "r²SCAN": 5.99, "PBEsol": 5.56, "PBEsol on the mesh": 5.54}, "η_in_HSE06": 0.18}, {"nucleus": "²⁷Al", "count": 2, "place_Å": "1.10 -2.89 -0.12", "from_the_nearest_atom_with_the_most_spin_Å": 3.09, "neighbours": "4 N at 1.86 to 2.09 Å", "spin_on_each_atom": {"HSE06": 0.005, "DD-PBE0": 0.005, "r²SCAN": 0.005, "PBEsol": 0.006, "PBEsol on the mesh": 0.007}, "spin_in_its_sphere_in_HSE06": {"p": 0.001, "d": 0.001}, "isotropic_a_MHz": {"HSE06": 3.16, "DD-PBE0": 3.24, "r²SCAN": 3.48, "PBEsol": 4.35, "PBEsol on the mesh": 5.69}, "axial_b_MHz": {"HSE06": 0.98, "DD-PBE0": 0.99, "r²SCAN": 0.95, "PBEsol": 0.97, "PBEsol on the mesh": 0.97}, "principal_values_in_HSE06_MHz": [5.12, 2.28, 2.06], "axis_of_b_in_HSE06": "-0.39 0.89 -0.24", "quadrupole_coupling_eQVzz/h_MHz": {"HSE06": 10.9, "DD-PBE0": 10.9, "r²SCAN": 10.4, "PBEsol": 10.4, "PBEsol on the mesh": 10.4}, "η_in_HSE06": 0.43}], "agreement_between_methods": {"about": "Each is against HSE06. The overlap is 1 − Σ|s − s′|/Σ(|s| + |s′|) over all atoms, and is 1 where their spins are the same. The counts and the mean are over the shells above that have a principal value of 5 MHz or more in HSE06, and the mean is of the changes' sizes, in the principal value whose axis lies nearest to that of HSE06's largest. DD-PBE0 has nearly HSE06's share of exact exchange in this host, so their agreement is little test.", "DD-PBE0": {"overlap_of_the_atoms'_spins": 1.0, "shells_with_the_same_sign_of_a": "8 of 8", "same_strongest_shell": true, "mean_change_in_the_largest_principal_value_percent": 1}, "r²SCAN": {"overlap_of_the_atoms'_spins": 0.97, "shells_with_the_same_sign_of_a": "8 of 8", "same_strongest_shell": true, "mean_change_in_the_largest_principal_value_percent": 11}, "PBEsol": {"overlap_of_the_atoms'_spins": 0.91, "shells_with_the_same_sign_of_a": "8 of 8", "same_strongest_shell": true, "mean_change_in_the_largest_principal_value_percent": 14}}, "host_crystal": {"space_group": "P6_3mc", "primitive_cell_Å": ["3.1071 0.0000 0.0000", "-1.5536 2.6908 0.0000", "0.0000 0.0000 4.9789"], "supercell_matrix": [[-4, 0, 0], [1, -2, 2], [2, 5, 0]], "nearest_image_Å": 12.4}, "run_times": ["a rough start in PBEsol or PBEsol+U, an HSE06 relaxation, and the couplings in HSE06 and then in the three other methods, and in PBEsol on a mesh, in VASP (160 atoms): 3,568 s on 16 vCPUs (AMD EPYC)."]}